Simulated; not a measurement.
{"formula": "Li2MgNpSe4", "space_group": "P2/m", "property": "Mössbauer parameters", "of": {"nucleus": "237Np"}, "method": {"name": "r²SCAN", "program": "dft", "known_error": "In our tests its isomer shifts missed 6 measured ones by 6 mm/s on average, of a range of 92."}, "notes": ["The parameters are for atoms at rest. They are calculated with harder PAW data than usual. Velocities are for the γ ray of 59.54 keV. The coupling is eQVzz, for the ground level's tabulated quadrupole moment Q of +3886 mb (Stone, IAEA, INDC(NDS)-0833, 2021).", "The isomer shift is against NpAl₂, from the density at the nucleus by a straight line that is fitted to the measured shifts of 6 sites. So few sites, of which only one is in a metal, make the known error itself unsure. The one of Np(VI) was missed by 16 mm/s when it was left out of the fit. We haven't compared this nucleus's calculated couplings with measured ones.", "Spin–orbit coupling is left out, which can move the gradients at and beside Np. In our tests it moved some heavy elements' by next to nothing, and Bi's in Bi₂Se₃ by over half.", "The gradients are those of the magnetic state, whose order, uneven filling of the orbitals or slight distortion can give a site a gradient or an asymmetry that the structure's symmetry forbids.", "The remaining notes are on the crystal's structure and ground state.", "A partly filled 5f shell has several states in r²SCAN, and a calculation can end in one that is up to 0.1 eV per atom above the lowest, with another gap and another ranking of the magnetic orders.", "The ground state's moments on neptunium are the spins alone, without the orbital moments that spin–orbit coupling brings. The real moments on neptunium, and their order, may be quite different, or they may vanish.", "r²SCAN puts the filled 5f levels of neptunium too high and the empty ones too low, so the real gap may be much wider than r²SCAN's.", "r²SCAN can choose the wrong magnetic order, or give one to a crystal that really has none."], "values": {"sites": {"Np": {"isomer_shift_mm_per_s": -1, "quadrupole_coupling_mm_per_s": null}}}, "structure": {"cell": {"a": 6.808, "b": 4.032, "c": 6.831, "beta": 108.98}, "sites": [["Li", "1a", 0, 0, 0], ["Li", "1e", 0.5, 0.5, 0], ["Mg", "1f", 0, 0.5, 0.5], ["Np", "1g", 0.5, 0, 0.5], ["Se", "2m", 0.2412, 0, 0.7411], ["Se", "2n", 0.2466, 0.5, 0.2471]], "relaxed_in": "r²SCAN", "starting_structure": "a calculated one from the Alexandria database"}, "ground_state": {"method": "r²SCAN", "program": "dft", "energy_above_hull_meV_per_atom": 5, "magnetic_order": "antiferromagnetic"}, "notes_on_the_results": {"notes": ["At Np the calculation gives a quadrupole coupling eQVzz of −25.25 mm/s, from Vzz = −12.9 at 39° to its shortest bond (to Se) and η = 0.20, with Vzz in 10²¹ V/m².", "No quadrupole coupling is given as a value, since the f shell may be partly filled, and this calculation can't be relied on for which of its orbitals are filled.", "No hyperfine field is given, since at Np it usually comes mostly from the 5f electrons' orbital moment, which needs spin–orbit coupling."]}, "run_times": {"this_property": ["r²SCAN single point with electric field gradients (16 atoms, 120 k-points, spin-polarised, 800 eV cutoff): 2.6 min on 16 vCPUs (Intel Xeon)."]}}